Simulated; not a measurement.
{"formula": "HfTaC", "space_group": "Pnma", "property": "orbital make-up of the electronic states", "method": {"name": "r²SCAN, with Löwdin's projections of the states", "program": "our DFT code", "known_error": "In our tests on 61 crystals, our DFT code and VASP agreed within 0.05 eV on a centre and 1 point on a share nine times in ten, but another choice of orbitals often changes a share by 10 to 60% of itself, and typically moves a centre by 0.1 eV, or by 0.3 for an early metal's d and 0.7 for a metal's p."}, "notes": ["Our DFT code projects the states on free atoms' orbitals, made orthogonal by Löwdin's method, and our own script averages over energy, so counts and shares are approximate.", "A shell's centre is the mean energy of the middle 80% of its filled states, over all its element's atoms, and its marks are the means around their 10% and 90% points. Its count includes its share of the bonds, so a formally empty shell has one too.", "Energies are from the Fermi level, and states are counted down to −17 eV. A shell may have gaps between its marks, so its centre is a mean and needn't be a level. Weight in a distant band can pull a mark far out, and the centre too.", "Densities of states are of both spins, and are converged to about 5%, except beside narrow peaks and in dips. Those at the Fermi level are averaged over about 0.1 eV, so beside a steep edge they take in its tail.", "The rest of the states lies in shells that aren't named, such as most elements' outer s, or in no orbital, as between the atoms. Most metals' empty p shells aren't projected on, so their neighbours' counts and shares take in part of that weight.", "These states are calculated without spin–orbit coupling, which would split Hf 5d and Ta 5d."], "values": {"filled_shells": {"Hf 5d": {"electrons_per_atom": 3.0, "centre_eV": -2.56, "lower_mark_eV": null, "upper_mark_eV": -0.5}, "Ta 5d": {"electrons_per_atom": 3.8, "centre_eV": -2.7, "lower_mark_eV": -7.3, "upper_mark_eV": -0.7}, "C 2p": {"electrons_per_atom": 3.3, "centre_eV": -4.14, "lower_mark_eV": -5.9, "upper_mark_eV": -2.2}}, "states_at_the_fermi_level_per_eV_per_atom": 0.46, "mean_states_per_eV_per_atom_in_ranges_from_the_fermi_level": {"−1.5 to 0 eV": 0.64, "−0.3 to 0 eV": 0.42, "0 to 0.3 eV": 0.42, "0 to 1.5 eV": 0.39}, "shares_at_the_fermi_level_percent": {"Hf 5d": 49, "Ta 5d": 36, "C 2p": 7, "the rest": 7}, "states_at_the_fermi_level_per_eV_per_atom_of_its_element": {"Hf 5d": 0.68, "Ta 5d": 0.5, "C 2p": 0.092}}, "structure": {"cell": {"a": 10.93, "b": 3.221, "c": 5.088}, "sites": [["Hf", "4c", 0.2144, 0.25, 0.2137], ["Ta", "4c", 0.0322, 0.25, 0.7496], ["C", "4c", 0.3805, 0.25, 0.4752]], "relaxed_in": "r²SCAN", "starting_structure": "a calculated one from the Alexandria database"}, "ground_state": {"method": "r²SCAN", "program": "our DFT code", "energy_above_hull_meV_per_atom": 74, "magnetic_order": "none"}, "notes_on_the_results": {"notes": ["Part of Hf 5d lies far down, among the s bands, which pull its lower mark down to −7.7 eV, so that isn't given as a value.", "Within 1.5 eV of the Fermi level the density of states, per eV and atom and averaged over about 0.1 eV, is highest (1.20) at −1.45 eV. It stays above half of that from −2.03 to −1.07 eV, which reaches beyond those 1.5 eV. Within 1.5 eV of the Fermi level it is lowest (0.30) at +0.70 eV."]}, "run_times": {"this_property": ["Our DFT code, r²SCAN single point with density of states (12 atoms, 308 k-points, 1,560-point k-mesh for the density of states): 31 s on 16 vCPUs (AMD EPYC)."]}}